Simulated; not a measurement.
{"series": "Crystals of M2(NiPr2)2H4 (NiPr2 is CC(C)[N-]C(C)C)", "what_changes": "the metal M, or the crystal's form", "about": "These values are gathered from the members' own records, and the series may have further members that aren't given here. A pair of members is compared in the methods that have both. The methods disagree on it if two put it in opposite orders, each by more than any stated margin, and it's otherwise too close to tell if one is within that margin. Signs are counted likewise. A percentage is null where the mean size is within the margin. Agreement between methods doesn't show that they're right.", "quantities": [{"quantity": "the static energy of sublimation, in kJ/mol", "methods_and_checks": ["Plane-wave PAW DFT in VASP 6.6.1, at 520 eV, without spin–orbit coupling. rev-vdW-DF2 relaxed the crystal, with its cell and in its starting symmetry unless a mode at Γ proved clearly unstable, and the free molecule. r²SCAN-D4, r²SCAN+rVV10 and, in all but the dearest crystals, PBE0-D4 are single points on those structures. The compound is taken to stay this crystal and to evaporate whole: melting, other crystal forms, the loss of a ligand and decomposition weren't calculated, so a value doesn't show that it can be sublimed. In a check against measurements, rev-vdW-DF2 met our marks for enthalpies and temperatures, but missed our mark for changes between like compounds. They're mostly halides, carbonyls, cyclopentadienyls and β-diketonates, with no amide or alkoxide. Some vibrations, single points and gases' shapes were redone after its first scores. On 69 measured crystals the enthalpy's mean error was 13% in rev-vdW-DF2, 13% in r²SCAN-D4, 19% in r²SCAN+rVV10 and 11% in PBE0-D4, with biases of +8%, +3%, +17% and +3%. Part of that is the measurements', as two of one compound differ by 13% on average, in the 39 that have several. In rev-vdW-DF2 the change between 92 like pairs was off by 14 kJ/mol (81% of its mean size), with the right sign in 40 of the 53 changes of 10 kJ/mol or more. On 29, the kelvins at which a measured pressure is reached were off by 8%, 12%, 8% and 12%, in that order of methods, and the pressures by a mean 1.0, 1.6, 1.0 and 1.7 powers of ten. For the 16 metal-organics, hypothetical packings included, log10 of the calculated pressure over the measured one averaged +1.2, +1.9, +0.1 and +2.4, and 9 M(acac)3's entropies of sublimation were 12 to 20% too high, which r²SCAN+rVV10's high enthalpies offset. Hypothetical packings were off by 24% in 25 enthalpies and 15% in 6 temperatures, in rev-vdW-DF2. The worst temperature, ZrBr4's, was off by -44%."], "members": [{"member": "Al2(NiPr2)2H4 in C2/c, COD 1515604", "note": "Free Al2(NiPr2)2H4 has 1 mode under 15 cm⁻¹ in size. Unless it's only a group's turning, such a mode swings too far in the harmonic model, and each may overstate the pressure two to four times.", "rev-vdW-DF2": 123.8, "r²SCAN-D4": 106.9, "r²SCAN+rVV10": 122.3, "PBE0-D4": 101.7}, {"member": "Ga2(NiPr2)2H4 in C2/c, hypothetical, packed as its analogue in COD 1515604", "note": "Free Ga2(NiPr2)2H4 has 1 mode under 15 cm⁻¹ in size. Unless it's only a group's turning, such a mode swings too far in the harmonic model, and each may overstate the pressure two to four times.", "rev-vdW-DF2": 117.7, "r²SCAN-D4": 107.3, "r²SCAN+rVV10": 119.2, "PBE0-D4": 106.7}], "agreement": {"margin": 2.0, "all methods": {"on_each_member's_sign": {"agree": 2, "disagree": 0}, "on_each_pair's_order": {"agree": 0, "disagree": 1}}, "r²SCAN-D4 against rev-vdW-DF2": {"on_each_member's_sign": {"agree": 2, "disagree": 0}, "on_each_pair's_order": {"agree": 0, "disagree": 0, "too_close_to_tell": 1}, "mean_difference": -13.6, "mean_absolute_difference_as_percent_of_the_mean_size": 11.3, "mean_absolute_difference_in_changes_between_members_as_percent_of_their_mean_size": 106.6}, "r²SCAN+rVV10 against rev-vdW-DF2": {"on_each_member's_sign": {"agree": 2, "disagree": 0}, "on_each_pair's_order": {"agree": 1, "disagree": 0}, "mean_difference": 0.0, "mean_absolute_difference_as_percent_of_the_mean_size": 1.2, "mean_absolute_difference_in_changes_between_members_as_percent_of_their_mean_size": 49.2}, "PBE0-D4 against rev-vdW-DF2": {"on_each_member's_sign": {"agree": 2, "disagree": 0}, "on_each_pair's_order": {"agree": 0, "disagree": 1}, "mean_difference": -16.5, "mean_absolute_difference_as_percent_of_the_mean_size": 13.7, "mean_absolute_difference_in_changes_between_members_as_percent_of_their_mean_size": 182.0}}}, {"quantity": "the temperature at which the crystal's vapour pressure is 133 Pa, in K", "methods_and_checks": ["Plane-wave PAW DFT in VASP 6.6.1, at 520 eV, without spin–orbit coupling. rev-vdW-DF2 relaxed the crystal, with its cell and in its starting symmetry unless a mode at Γ proved clearly unstable, and the free molecule. r²SCAN-D4, r²SCAN+rVV10 and, in all but the dearest crystals, PBE0-D4 are single points on those structures. The compound is taken to stay this crystal and to evaporate whole: melting, other crystal forms, the loss of a ligand and decomposition weren't calculated, so a value doesn't show that it can be sublimed. Every method shares rev-vdW-DF2's harmonic vibrations. The crystal has no thermal expansion or disorder, which overstates the entropy of sublimation and the pressure. The gas is ideal, with one conformer and any mirror image. Above its melting point the real pressure is the liquid's, which is lower. In a check against measurements, rev-vdW-DF2 met our marks for enthalpies and temperatures, but missed our mark for changes between like compounds. They're mostly halides, carbonyls, cyclopentadienyls and β-diketonates, with no amide or alkoxide. Some vibrations, single points and gases' shapes were redone after its first scores. On 69 measured crystals the enthalpy's mean error was 13% in rev-vdW-DF2, 13% in r²SCAN-D4, 19% in r²SCAN+rVV10 and 11% in PBE0-D4, with biases of +8%, +3%, +17% and +3%. Part of that is the measurements', as two of one compound differ by 13% on average, in the 39 that have several. In rev-vdW-DF2 the change between 92 like pairs was off by 14 kJ/mol (81% of its mean size), with the right sign in 40 of the 53 changes of 10 kJ/mol or more. On 29, the kelvins at which a measured pressure is reached were off by 8%, 12%, 8% and 12%, in that order of methods, and the pressures by a mean 1.0, 1.6, 1.0 and 1.7 powers of ten. For the 16 metal-organics, hypothetical packings included, log10 of the calculated pressure over the measured one averaged +1.2, +1.9, +0.1 and +2.4, and 9 M(acac)3's entropies of sublimation were 12 to 20% too high, which r²SCAN+rVV10's high enthalpies offset. Hypothetical packings were off by 24% in 25 enthalpies and 15% in 6 temperatures, in rev-vdW-DF2. The worst temperature, ZrBr4's, was off by -44%."], "members": [{"member": "Al2(NiPr2)2H4 in C2/c, COD 1515604", "note": "Free Al2(NiPr2)2H4 has 1 mode under 15 cm⁻¹ in size. Unless it's only a group's turning, such a mode swings too far in the harmonic model, and each may overstate the pressure two to four times.", "rev-vdW-DF2": 445.0, "r²SCAN-D4": 382.0, "r²SCAN+rVV10": 439.0, "PBE0-D4": 363.0}, {"member": "Ga2(NiPr2)2H4 in C2/c, hypothetical, packed as its analogue in COD 1515604", "note": "Free Ga2(NiPr2)2H4 has 1 mode under 15 cm⁻¹ in size. Unless it's only a group's turning, such a mode swings too far in the harmonic model, and each may overstate the pressure two to four times.", "rev-vdW-DF2": 417.0, "r²SCAN-D4": 386.0, "r²SCAN+rVV10": 431.0, "PBE0-D4": 384.0}], "agreement": {"margin": 5.0, "all methods": {"on_each_member's_sign": {"agree": 2, "disagree": 0}, "on_each_pair's_order": {"agree": 0, "disagree": 1}}, "r²SCAN-D4 against rev-vdW-DF2": {"on_each_member's_sign": {"agree": 2, "disagree": 0}, "on_each_pair's_order": {"agree": 0, "disagree": 0, "too_close_to_tell": 1}, "mean_difference": -47.0, "mean_absolute_difference_as_percent_of_the_mean_size": 10.9, "mean_absolute_difference_in_changes_between_members_as_percent_of_their_mean_size": 114.3}, "r²SCAN+rVV10 against rev-vdW-DF2": {"on_each_member's_sign": {"agree": 2, "disagree": 0}, "on_each_pair's_order": {"agree": 1, "disagree": 0}, "mean_difference": 4.0, "mean_absolute_difference_as_percent_of_the_mean_size": 2.3, "mean_absolute_difference_in_changes_between_members_as_percent_of_their_mean_size": 71.4}, "PBE0-D4 against rev-vdW-DF2": {"on_each_member's_sign": {"agree": 2, "disagree": 0}, "on_each_pair's_order": {"agree": 0, "disagree": 1}, "mean_difference": -57.5, "mean_absolute_difference_as_percent_of_the_mean_size": 13.3, "mean_absolute_difference_in_changes_between_members_as_percent_of_their_mean_size": 175.0}}}]}